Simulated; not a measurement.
{"formula": "BaCuZn2", "space_group": "R-3m", "property": "relaxed structure and formation energy", "method": {"name": "r²SCAN", "program": "dft", "known_error": "On alloys and other crystals with few anions or none in our tests, it missed measured formation enthalpies by 0.05 eV per atom and volumes by 1.5% on average. Its competing phases and elements may have used any of our builds. Put on one zero, their energies agreed within 0.13 meV per atom in nine of ten, but about one magnetic run in fifty ended in another state."}, "notes": ["A learned potential took the relaxation's first steps, and DFT finished it. No distortion of lower symmetry was looked for, except any that an order of spins or orbitals brings, so the crystal may be unstable against one.", "The hull is built from a list of measured and predicted phases of these elements, in the same method. Most of those were relaxed by a learned potential and then loosely by DFT, which in a few left the potential's cell as it was.", "In our tests the cohesive energies of 22 transition metals missed by 0.4 eV per atom on average, and a compound carries its elements' errors in proportion.", "The states at the Fermi level are averaged over about 0.1 eV.", "The formation energy is relative to bcc Ba, fcc Cu and hcp Zn."], "values": {"formation_energy_eV_per_atom": -0.176, "energy_above_hull_meV_per_atom": 17, "cohesive_energy_eV_per_atom": 2.4, "band_gap_eV": 0.0, "states_at_fermi_level_per_eV_per_atom": 0.63, "unenhanced_sommerfeld_coefficient_mJ_per_K2_per_mol_of_atoms": 1.48, "density_g_per_cm3": 5.88, "volume_Å3_per_atom": 23.43, "magnetic_order": "none", "dimensions_of_bonding": 3, "is_polar": false, "nearest_neighbours_Å": {"Cu–Zn": 2.52, "Ba–Zn": 3.32}, "neighbours": {"Ba": "8 Zn (2 at 3.32 and 6 at 3.54 Å), 6 Cu at 3.83 Å and 6 Ba at 4.30 Å", "Cu": "6 Zn at 2.52 Å and 6 Ba at 3.83 Å", "Zn": "3 Cu at 2.52 Å, 3 Zn at 2.61 Å and 4 Ba (1 at 3.32 and 3 at 3.54 Å)"}, "lowest_mixture_of_other_formulas": [{"formula": "BaCu2Zn3", "space_group": "Cmcm", "share_of_atoms": 0.562, "formation_energy_eV_per_atom": -0.19, "structure_is_from": "Alexandria"}, {"formula": "Ba2Zn3", "space_group": "Immm", "share_of_atoms": 0.312, "formation_energy_eV_per_atom": -0.215, "structure_is_from": "Alexandria"}, {"formula": "BaCu2Zn", "space_group": "R-3m", "share_of_atoms": 0.125, "formation_energy_eV_per_atom": -0.129, "structure_is_from": "Alexandria"}], "energy_above_that_mixture_meV_per_atom": 14}, "structure": {"cell": {"a": 4.304, "c": 17.524}, "sites": [["Ba", "3a", 0, 0, 0], ["Cu", "3b", 0, 0, 0.5], ["Zn", "6c", 0, 0, 0.1893]], "relaxed_in": "r²SCAN", "before_relaxation": {"source": "a calculated one from the Alexandria database", "space_group": "R-3m", "cell": {"a": 4.373, "c": 17.555}, "sites": [["Ba", "3a", 0, 0, 0], ["Cu", "3b", 0, 0, 0.5], ["Zn", "6c", 0, 0, 0.1913]]}}, "notes_on_the_results": {"notes": ["The crystal lies 17 meV per atom above another structure of this formula, one from Alexandria in space group P2_1/m. That structure has a formation energy of −0.194 eV per atom and 22.6 Å³ per atom, and is listed with 8 atoms in its primitive cell. On its own mesh of k-points, that structure's gap is zero in r²SCAN.", "No lower state came from starting with parallel spins."]}, "run_times": {"relaxation_and_ground_state": ["The learned potential PET-MAD, first guess at the structure, which DFT may not use (4 atoms): 17 s on 4 vCPUs (AMD EPYC).", "r²SCAN single point, 4 runs (4 atoms): from 7 s (320 k-points, light settings) to 9 s (320 k-points, spin-polarised, light settings) on 4 vCPUs (Intel Xeon), summing to 32 s.", "r²SCAN relaxation (4 atoms, 500 k-points, 4 steps): 15 s on 4 vCPUs (Intel Xeon).", "r²SCAN relaxation (4 atoms, 2,560 k-points, 5 steps): 18 s on 16 vCPUs (Intel Xeon).", "r²SCAN single point with band energies (4 atoms, 500 k-points, bands at 264 k-points): 10 s on 4 vCPUs (Intel Xeon).", "Together these used 9.7 vCPU-minutes."]}}